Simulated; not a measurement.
{"formula": "ScMnRuAl", "space_group": "F-43m", "property": "magnetic ordering temperature, exchange couplings and magnons", "method": {"name": "r²SCAN fit to collinear orders' energies, with a classical Monte Carlo", "program": "The DFT code and UppASD 6.0.2", "known_error": "On insulators in our tests, it came within a quarter of the measured ordering temperature for 8 of 17, and was mostly too high."}, "notes": ["The couplings are from the energies of collinear orders, with the relaxed crystal held. 14 runs were made, in cells of up to 16 atoms. The k-meshes have 144 to 338 points.", "The Curie–Weiss temperature is much rougher than an ordering temperature, and can have the wrong sign where couplings compete.", "A coupling's neighbours are the number of such pairs that an atom of its first site has, on average.", "With the same couplings, quantum spins S would have mean-field and Curie–Weiss temperatures (S + 1)/S times as large as these classical ones.", "For Cr, Mn, Fe and Ni, r²SCAN's couplings are about 1.2 to 2.2 times too strong (judging by Alaei et al., arXiv:2504.15764). Classical spins order too low, which partly hides that in the temperature.", "The remaining notes are on the crystal's structure and ground state.", "r²SCAN can choose the wrong magnetic order, or give one to a crystal that really has none."], "caution": "Some of these results are doubtful; see the notes after them.", "values": {"neel_temperature_K": 250, "mean_field_temperature_K": 405, "curie_weiss_temperature_K": 262, "model_keeps_the_order": true, "magnon_bandwidth_meV": 89, "fastest_magnon_speed_km_per_s": 18, "slowest_magnon_speed_km_per_s": 9.8, "mean_spins_with_what_they_induce_μB": {"Mn": 3.1}, "chief_couplings": [{"pair": "Mn–Mn", "distance_Å": 4.42, "neighbours": 12, "spins": "half opposed", "J_meV": 12.5}, {"pair": "Mn–Mn", "distance_Å": 6.25, "neighbours": 6, "spins": "opposed", "J_meV": -17.5}, {"pair": "Mn–Mn", "distance_Å": 7.66, "neighbours": 24, "spins": "half opposed", "J_meV": 0.9}]}, "structure": {"cell": {"a": 6.254}, "sites": [["Sc", "4a", 0, 0, 0], ["Mn", "4c", 0.25, 0.25, 0.25], ["Ru", "4d", 0.75, 0.75, 0.75], ["Al", "4b", 0.5, 0.5, 0.5]], "relaxed_in": "r²SCAN", "starting_structure": "a calculated one from the Open Quantum Materials Database"}, "ground_state": {"method": "r²SCAN", "program": "dft", "energy_above_hull_meV_per_atom": 2, "magnetic_order": "antiferromagnetic"}, "notes_on_the_results": {"notes": ["They are fitted to E = −Σ J e·e over pairs of unit vectors, so a positive J favours parallel spins. There are 4 couplings, out to 8.8 Å, which take in those of longer bonds. Of the couplings, 1 is too small to tell from none, and taken as none. The fit misses the energies by 1.4 meV per spin, where those energies span 130 meV per spin. So large a misfit could hide weak couplings that matter, so the results are rough. In this method it is a metal, whose couplings can reach much further than these cells show, so the fit is rougher than an insulator's.", "All of one atom's couplings add up to: Mn +105 meV. In such a sum each counts as positive where it favours this order. In the model, parallel spins lie 19 meV per spin above this order, with the structure held.", "In the model this order is stable against every small turn, so no spiral, canting or other order lies lower.", "Couplings that oppose this order cancel 45% of those that favour it. The Monte Carlo's figure is sensitive to errors in that share.", "The magnons are from linear spin-wave theory without anisotropy. The higher magnons would be broadened by the electrons' spin flips.", "The remaining notes are on the crystal's structure and ground state.", "Calculated moments can open a gap as narrow as this crystal's in one that is really a metal, as r²SCAN's do in TaSe₂, though a real gap may also be wider."]}, "run_times": {"this_property": ["r²SCAN single point, 10 runs (spin-polarised): from 34 s (8 atoms, 294 k-points) to 98 s (16 atoms, 256 k-points) on 4 vCPUs (Intel Xeon), summing to 8.8 min.", "r²SCAN single point, 4 runs (16 atoms, spin-polarised): from 6 s (169 k-points) to 32 s (144 k-points) on 16 vCPUs, summing to 60 s.", "UppASD, classical Heisenberg Monte Carlo temperature scan with the model's ground state and spin waves (2 spins and 42 couplings per cell, supercells of some thousands of spins): 30 s on 16 vCPUs (Intel Xeon).", "Together these used 59 vCPU-minutes."]}}